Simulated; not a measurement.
{"formula": "CsNbB2O6", "space_group": "Pmn2_1", "property": "relaxed structure and ground state", "method": {"name": "PBE0", "program": "dft", "in_general": "The crystal is relaxed with density functional theory in a plane-wave PAW code, using PBE0, a hybrid functional with a quarter of exact exchange, with spin. DFT starts from a learned potential's guess (PET-MAD or PET-OMat) where that lies near the starting structure, and from the starting structure too where the guess goes far. A few collinear magnetic orders are tried wherever a moment survives, and the relaxation keeps the starting symmetry unless such an order lowers it. All this is at 0 K, for perfectly ordered crystals, without zero-point energy, spin–orbit coupling, a Hubbard U or long-range dispersion forces. Here r²SCAN relaxes each crystal first and searches its magnetic orders. PBE0 then relaxes it again on a coarser k-mesh, and its energy is corrected to the usual mesh by the change that r²SCAN shows between the two. In HSE06, where we tested it, that leaves an error of about 2 meV per atom in an insulator, and up to 20 in a metal. Where both functionals give a crystal no moments and a gap of over 0.15 eV, and r²SCAN shows that the coarser mesh displaces its structure, that is corrected in the same way."}, "structure": {"cell": {"a": 7.56, "b": 4.026, "c": 9.78}, "sites": [["Cs", "2a", 0, 0.0217, 0], ["Nb", "2a", 0, 0.4001, 0.3879], ["B", "4b", 0.1631, 0.5071, 0.6766], ["O", "2a", 0, 0.5236, 0.7428], ["O", "2a", 0, 0.9606, 0.387], ["O", "4b", 0.1759, 0.4572, 0.5405], ["O", "4b", 0.1904, 0.4547, 0.2545]], "relaxed_in": "PBE0", "starting_structure": "a measured one from the Crystallography Open Database", "before_relaxation": {"space_group": "Pmn2_1", "cell": {"a": 7.527, "b": 3.988, "c": 9.717}, "sites": [["Cs", "2a", 0, 0.073, 0], ["Nb", "2a", 0, 0.3852, 0.3913], ["B", "4b", 0.1633, 0.509, 0.6784], ["O", "2a", 0, 0.535, 0.7453], ["O", "2a", 0, 0.94, 0.3904], ["O", "4b", 0.1782, 0.446, 0.5432], ["O", "4b", 0.1902, 0.437, 0.2677]]}}, "values": {"volume_Å3_per_atom": 14.88, "density_g_per_cm3": 3.83, "formation_energy_eV_per_atom": -2.622, "band_gap_eV": 5.85, "least_direct_gap_eV": 6.09, "magnetic_order": "none"}, "measured": ["Measured at an unlisted temperature: a = 7.527 Å, b = 3.988 Å and c = 9.717 Å (Akella and Keszler, Journal of Solid State Chemistry, 1995; COD 1510644). The relaxed volume is 2.0% larger. In the measured cell, the relaxed fractional coordinates put every atom within 0.21 Å of its measured place."], "notes_on_the_results": {"notes": ["Relaxed CsNbB₂O₆: space group Pmn2_1, 20 atoms in the primitive cell, 14.88 Å³ per atom, 3.83 g/cm³", "Neighbours: Cs has 10 O at 3.14 to 3.67 Å [3 more O at 3.79 to 3.86 Å]. Nb has 6 O (5 at 1.77 to 2.01 and 1 at 2.26 Å) [NbO₆ octahedron, uneven bonds, angles 83 to 97°]. B has 3 O (2 at 1.35 and 1 at 1.39 Å). O1 has 2 B at 1.39 Å (124° apart) and 2 Cs at 3.22 and 3.23 Å. O2 has 2 Nb at 1.77 and 2.26 Å (179° apart). O3 has 1 B at 1.35 Å, 1 Nb at 2.01 Å (B–O–Nb 134°) and 2 Cs at 3.14 and 3.25 Å. O4 has 1 B at 1.35 Å, 1 Nb at 1.96 Å (B–O–Nb 172°) and 2 Cs at 3.36 and 3.67 Å. The shortest Cs–B distance is 3.61 Å.", "DFT ends in this structure both from the starting structure and from a learned potential's guess. Those two relaxations were in r²SCAN, from whose result PBE0 went on.", "Formation energy: −2.622 eV per atom, from bcc Cs (space group Im-3m), bcc Nb (space group Im-3m), α-rhombohedral B (space group R-3m) and O₂ molecules.", "Magnetism: no moments.", "r²SCAN had relaxed the crystal to 14.79 Å³ per atom.", "Band gap (PBE0): 5.85 eV, indirect, from the zone-boundary point k = (0, 0.5, 0) to Γ. The least direct gap is 6.09 eV, at Γ. On this structure r²SCAN's gap is 4.07 eV, and its least direct gap is 4.22 eV. Here k is in the reciprocal axes of the conventional cell."]}, "run_times": {"this_calculation": ["r²SCAN single point, 5 runs (20 atoms): from 14 s (12 k-points) to 36 s (126 k-points) on 4 vCPUs, summing to 2.1 min.", "r²SCAN relaxation (20 atoms, 36 k-points, 8 steps): 8 s on 16 vCPUs (AMD EPYC).", "r²SCAN relaxation (20 atoms, 24 k-points, 8 steps): 19 s on 4 vCPUs (AMD EPYC).", "PBE0 relaxation (20 atoms, 12 k-points, 8 steps): 60 s on 16 vCPUs (Intel Xeon).", "r²SCAN single point with band energies (20 atoms, 36 k-points, bands at 68 k-points): 17 s on 16 vCPUs (AMD EPYC).", "r²SCAN single point with band energies, 2 runs (20 atoms, 36 k-points): 18 s (bands at 10 k-points) and 35 s (bands at 26 k-points) on 4 vCPUs.", "PBE0 single point with band energies (20 atoms, 20 k-points, bands at 4 k-points): 28 s on 16 vCPUs (Intel Xeon).", "Together these used 43 vCPU-minutes."]}}